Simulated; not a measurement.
{"formula": "MnRh5Ir2", "space_group": "I4/mmm", "property": "electric field gradients and quadrupole couplings", "method": {"name": "r²SCAN", "program": "dft", "known_error": "In our tests on 74 crystals, none a known magnet or with a U, 83 quadrupole couplings lay typically 10% from the measured ones, but small ones can be far off, and in four salts with nearly degenerate d orbitals Fe's Mössbauer splittings were mostly 1.6 to 3 times too large."}, "notes": ["Spin–orbit coupling is left out, which can move the gradients at and beside Ir. In our tests it moved some heavy elements' by next to nothing, and Bi's in Bi₂Se₃ by over half.", "The gradients are those of the magnetic state, whose order, uneven filling of the orbitals or slight distortion can give a site a gradient or an asymmetry that the structure's symmetry forbids.", "The remaining notes are on the crystal's structure and ground state.", "r²SCAN can give a metal moments that are too large, or that the real one lacks, and can choose the wrong order."], "caution": "Some of these results are doubtful; see the notes after them.", "structure": {"cell": {"a": 3.804, "c": 15.339}, "sites": [["Mn", "2a", 0, 0, 0], ["Rh", "2b", 0, 0, 0.5], ["Rh", "8g", 0, 0.5, 0.1266], ["Ir", "4e", 0, 0, 0.2508]], "relaxed_in": "r²SCAN", "starting_structure": "a calculated one from the Alexandria database"}, "values": {"sites": null}, "ground_state": {"method": "r²SCAN", "program": "dft", "energy_above_hull_meV_per_atom": 14, "magnetic_order": "ferromagnetic"}, "notes_on_the_results": {"notes": ["The gradients are for atoms at rest. Vzz is the tensor's principal value of largest size, in 10²¹ V/m², and η its asymmetry. C_Q is the size of eQVzz/h, for ¹⁹¹Ir, which has spin 3/2 and Q = +816 mb (Stone, IAEA, INDC(NDS)-0833, 2021). A site's number counts its element's sites in the structure's order. None is given as a value, since a gradient at Ir didn't settle.", "The gradient at Ir didn't settle, since its Vzz of about +0.82 changes by 0.22 on a coarser mesh of k-points.", "Vzz at other sites: Mn −0.40, Rh1 −1.99, Rh2 −0.57.", "At another element's site that isn't called unsure, a coarser mesh of k-points may change the gradient by up to a quarter, or by 0.04 × 10²¹ V/m² where it is small."]}, "run_times": {"this_property": ["r²SCAN single point with electric field gradients, 2 runs (8 atoms, spin-polarised, 800 eV cutoff): 94 s (1,728 k-points) and 3.0 min (3,888 k-points) on 16 vCPUs (AMD EPYC)."]}}